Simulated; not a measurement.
{"formula": "Hf3Ni2AuZn3", "space_group": "P-62m", "property": "orbital make-up of the electronic states", "method": {"name": "r²SCAN, with Löwdin's projections of the states", "program": "our DFT code", "known_error": "In our tests on 61 crystals, our DFT code and VASP agreed within 0.05 eV on a centre and 1 point on a share nine times in ten, but another choice of orbitals often changes a share by 10 to 60% of itself, and typically moves a centre by 0.1 eV, or by 0.3 for an early metal's d and 0.7 for a metal's p."}, "notes": ["Our DFT code projects the states on free atoms' orbitals, made orthogonal by Löwdin's method, and our own script averages over energy, so counts and shares are approximate.", "A shell's centre is the mean energy of the middle 80% of its filled states, over all its element's atoms, and its marks are the means around their 10% and 90% points. Its count includes its share of the bonds, so a formally empty shell has one too.", "In our tests against measurement (in arXiv:1505.05245 and arXiv:2007.11150), r²SCAN put the d states of Zn and Cd 1.6 to 3.2 eV too high.", "Energies are from the Fermi level, and states are counted down to −12 eV, or −17 for Hf 5d and Zn 3d. A shell may have gaps between its marks, so its centre is a mean and needn't be a level. Weight in a distant band can pull a mark far out, and the centre too.", "Densities of states are of both spins, and are converged to about 5%, except beside narrow peaks and in dips. Those at the Fermi level are averaged over about 0.1 eV, so beside a steep edge they take in its tail.", "The rest of the states lies in shells that aren't named, such as most elements' outer s, or in no orbital, as between the atoms. Most metals' empty p shells aren't projected on, so their neighbours' counts and shares take in part of that weight.", "These states are calculated without spin–orbit coupling, which would split Au 5d and Hf 5d."], "structure": {"cell": {"a": 6.985, "c": 3.399}, "sites": [["Hf", "3f", 0.4092, 0, 0], ["Ni", "2d", "1/3", "2/3", 0.5], ["Au", "1a", 0, 0, 0], ["Zn", "3g", 0.7208, 0, 0.5]], "relaxed_in": "r²SCAN", "starting_structure": "a calculated one from the Open Quantum Materials Database"}, "values": {"filled_shells": {"Hf 5d": {"electrons_per_atom": 3.4, "centre_eV": -2.38, "lower_mark_eV": -5.8, "upper_mark_eV": -0.4}, "Ni 3d": {"electrons_per_atom": 8.8, "centre_eV": -2.33, "lower_mark_eV": -3.2, "upper_mark_eV": -1.3}, "Au 5d": {"electrons_per_atom": 9.6, "centre_eV": -5.59, "lower_mark_eV": -7.5, "upper_mark_eV": -4.1}, "Zn 3d": {"electrons_per_atom": 9.9, "centre_eV": -7.43, "lower_mark_eV": -7.8, "upper_mark_eV": -6.7}}, "states_at_the_fermi_level_per_eV_per_atom": 0.56, "mean_states_per_eV_per_atom_in_ranges_from_the_fermi_level": {"−1.5 to 0 eV": 0.61, "−0.3 to 0 eV": 0.55, "0 to 0.3 eV": 0.57, "0 to 1.5 eV": 0.44}, "shares_at_the_fermi_level_percent": {"Hf 5d": 50, "Ni 3d": 14, "Au 5d": 1, "Zn 3d": 1, "the rest": 35}, "states_at_the_fermi_level_per_eV_per_atom_of_its_element": {"Hf 5d": 0.83, "Ni 3d": 0.34, "Au 5d": 0.072, "Zn 3d": 0.01}}, "ground_state": {"method": "r²SCAN", "program": "our DFT code", "energy_above_hull_meV_per_atom": 0, "magnetic_order": "none"}, "notes_on_the_results": {"notes": ["Within 1.5 eV of the Fermi level the density of states, per eV and atom and averaged over about 0.1 eV, is highest (0.73) at −0.40 eV. Within 1.5 eV of the Fermi level it is lowest (0.25) at +1.15 eV."]}, "run_times": {"this_property": ["Our DFT code, r²SCAN single point with density of states (9 atoms, 396 k-points, 2,299-point k-mesh for the density of states): 1.8 min on 4 vCPUs (AMD EPYC)."]}}